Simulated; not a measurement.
{"property": "capture of carriers at a defect's level", "host": "α-quartz SiO₂", "formula": "SiO2", "space_group": "P3_221", "defect": "As on a site of O", "symbol": "As_O", "level": "(+1/0)", "series": ["Capture at the levels of As_O in α-quartz SiO₂", "Capture at the (+1/0) level of As_O in α-quartz SiO₂, alone and with a neighbouring defect", "Capture at the (+1/0) level of defects on a site of O in α-quartz SiO₂", "Capture at the (+1/0) level of As on an anion's site, in several hosts"], "method": "Every value is calculated by DFT, and not measured, in our plane-wave PAW DFT code. Each is under its method's name: the screened hybrid HSE06; DD-r²SCAN, which is r²SCAN with a share of 1/ε∞ = 0.417 of unscreened exact exchange; the middle-range hybrid HISS; or plain r²SCAN, whose gap is too narrow. The cell has 144 sites, on r²SCAN's lattice, with one mean-value k-point and smooth cutoffs centred on 510 eV (HSE06 and HISS) and 540 eV (DD-r²SCAN and r²SCAN). Each charge's start came from a search of many sites, shapes and spins in r²SCAN and HSE06, or from further HSE06 relaxations that bettered it. HSE06 relaxed those starts. To find two states that a downhill path joins, one charge's structure is then given the other charge and relaxed. Each method relaxed both states at those spins, and followed each along the line through the minima, with closed shells kept unpolarised. Lower electronic states were searched for at both minima's structures, and not at the other points. The points take a looser SCF tolerance than the default, which moved a test's energy by under 0.2 meV. Where the carrier leaves its orbital on the defect, the difference of the two curves is extended as a straight line. Levels have Kumagai and Oba's correction (Phys. Rev. B 89, 195205), and count from that method's own band edges. The ions beyond the cell are added, as a second vibration that a point charge displaces, to the relaxation energies, Huang–Rhys factors, light, barriers and cross-sections. Cross-sections follow Alkauskas, Yan and Van de Walle (Phys. Rev. B 90, 075202), on each method's anharmonic curves. All take HSE06's electron–phonon coupling with the bands within 26 meV of the edge, uncorrected for the cell's charge, and a point charge's Sommerfeld factor at HSE06's harmonic mean mass. That analysis is by our own code. There is no spin–orbit coupling, dispersion term, vibrational entropy or narrowing of the gap by vibrations.", "lab_check": {"result": "This kind missed most of the marks that were set before it was compared with measurements. Only its levels passed. The figures are HSE06's, mostly for Si, Ge and GaN, and no gate oxide or silicon nitride was checked.", "levels": "Passed in HSE06 and DD-r²SCAN, and missed in the other two. 55 of 57 were found, and missed by 0.13 eV on average (10% of the gap), and by up to 0.67. DD-r²SCAN's missed by 0.13, HISS's by 0.18 and r²SCAN's by 0.28. Differences within a host missed by 0.14 eV, which is 90% of their mean size, though those over 0.2 eV had the right sign in 93% of pairs. The only three in oxides (Ga₂O₃ and ZnO) were all about 0.4 eV too shallow (34 to 71% of their depth). HSE06's gaps of GaN and AlN are 8% too narrow, and the other hybrids' 5 to 16% too wide. Oxides' gaps may be further off.", "relaxation_energies": "Missed. 20 were too large by 0.17 eV on average (53% of the measured mean), as an offset and not a factor, and the other hybrids' were larger still. In GaN about 0.07 eV of that comes from how the measured ones are defined. Changes within a host were good to 28%, and those over 0.1 eV had the right sign in 96% of pairs. Ten phonon energies were 37% too low, largely as they leave out the ions beyond the cell.", "light": "Missed. All 16 energies were too low, by 0.45 eV on average (17%; DD-r²SCAN's missed by 12% and HISS's by 11%) and by up to 1.3 in ZnO, though changes over 0.2 eV within a host all had the right sign. Ten widths in GaN were within 11% on average, but their order was unreliable.", "cross_sections": "Missed badly. 30 of 44 got a value. The 16 that release under three times their relaxation energy were off by a median factor of 10, and by up to 10⁵. The other 14 were off by a median factor of about 6,000, and by up to 10¹⁰ or more, nearly all too low, as were all 7 at attractive centres.", "barriers": "Missed. The cross-sections' own had a value for only 11, which missed by 0.02 eV on average, or as much as their size. Of the 16 classical barriers on the curves, 8 were under 0.1 eV, and the rest were 0.12 to 2.3 eV. So a high barrier or a small cross-section here doesn't show that the real capture is slow."}, "known_error": "A random sample, of 69 levels of 25 defects, was repeated in HSE06 in a cell about twice as large, at one k-point. In gaps over 2 eV the levels moved by 0.3% of the gap on average, the relaxation energies by 1.5% of their mean and the barriers by 5% of theirs. In narrower gaps those were 1.3%, 7% and 27%, the last mostly in a few cases. Cross-sections typically moved under twofold, but at worst by over 10⁵ (in Ge). By the later, fuller set of those repeats, about one in nine distances between the minima, and one in seven Huang–Rhys factors, moved by 10% or more. Searching 26 crossings in all coordinates changed their barriers by about 20% of their mean, and lowered 5 by over 0.1 eV. In a small cell, VASP's HSE06 repeated 172 sums of the two relaxation energies to 0.3% of their mean in the wider gaps, and to 0.5% in the narrower. In one more it ended in another electronic state, and was 55% higher. A barrier that rests on an extended curve is rough. Searching 47 defects again, with three times the random moves, found a state that was over 0.1 eV lower at 5 of their 154 stable charges (3%), all in oxides.", "definitions": "Q is the mass-weighted distance along the straight line from the higher charge's minimum (x = 0) to the lower's (x = 1). A charge's relaxation energy is its energy at the other's structure above its own minimum. Its phonon energy is from the cell's curvature along Q about that minimum, and its Huang–Rhys factor counts the phonons in its relaxation. A barrier on the curves is the least classical energy at which the two states meet, with the carrier at its band's edge. Tunnelling or a crossing off the line can make a real activation energy far lower, and a repulsive centre's field adds to it. Marcus's is (released − λ)²/4λ, for the mean relaxation energy λ, where the two are within twofold. A capture is inverted if it releases more than the final charge's relaxation energy. Light's energies are vertical ones, between the level and that band's edge. They're given where they lie in the gap and both charges keep the carrier on the defect, and don't show that it glows. A width is at half height, for a Gaussian. It takes one vibration along the line for all those in the cell, and so is narrower than they would give wherever soft and stiff ones both take part. A cross-section is for direct capture by many phonons alone, into one final structure, and is the coefficient over √(3kT/m), with the density-of-states mass. It leaves out capture through excited or hydrogen-like states, other vibrations, Auger capture and light, so a real one can be far larger. The carrier is taken to be in its band, though many oxides trap holes by themselves. A host's atom between the sites, with an empty site beside it, has sometimes just swung aside by about 1 Å, with its bonds whole. A small v is a vacancy.", "notes_with_values_in_HSE06_unless_they_name_another_method": ["Some of these results are doubtful; see the notes after them."], "band_gap_eV": {"HSE06": 7.82, "DD-r²SCAN": 10.58, "HISS": 8.97, "r²SCAN": 6.61}, "level_above_valence_band_eV": {"HSE06": 2.6, "DD-r²SCAN": 4.01, "HISS": 3.22, "r²SCAN": 1.65}, "distance_between_the_minima_u½Å": {"HSE06": 7.19, "DD-r²SCAN": 8.09, "HISS": 7.8, "r²SCAN": 6.86}, "longest_move_of_an_atom_Å": {"HSE06": 0.72, "DD-r²SCAN": 0.77, "HISS": 0.76, "r²SCAN": 0.7}, "part_of_each_relaxation_energy_from_ions_beyond_the_cell_eV": 0.33, "states": [{"charge": 1, "net_spin_μB": 0, "structure_in_HSE06": "One As lies between the sites, with 1 O at 2.17 Å and 2 Si at 2.31 to 2.36 Å. A 2-fold site of O is empty, 1.00 Å from the As.", "relaxation_energy_eV": {"HSE06": 1.0, "DD-r²SCAN": 1.06, "HISS": 1.07, "r²SCAN": 0.88}, "phonon_energy_meV": {"HSE06": 19, "DD-r²SCAN": 20, "HISS": 20, "r²SCAN": 17}, "Huang_Rhys_factor": {"HSE06": 38.0, "DD-r²SCAN": 39.0, "HISS": 39.0, "r²SCAN": 34.0}}, {"charge": 0, "net_spin_μB": 1, "structure_in_HSE06": "One As lies 0.76 Å from a 2-fold site of O, with 2 Si at 2.25 to 2.26 Å.", "relaxation_energy_eV": {"HSE06": 2.15, "DD-r²SCAN": 2.5, "HISS": 2.4, "r²SCAN": 1.98}, "phonon_energy_meV": {"HSE06": 17, "DD-r²SCAN": 16, "HISS": 16, "r²SCAN": 17}, "Huang_Rhys_factor": {"HSE06": 110.0, "DD-r²SCAN": 140.0, "HISS": 130.0, "r²SCAN": 100.0}}], "electron_capture": {"reaction": "As_O(+1) + e⁻ → As_O(0)", "centre": "attractive", "energy_released_eV": {"HSE06": 5.22, "DD-r²SCAN": 6.57, "HISS": 5.76, "r²SCAN": 4.95}, "barrier_rests_on_an_extended_curve_in": "HSE06, DD-r²SCAN and r²SCAN", "barrier_on_the_curves_eV": {"DD-r²SCAN": "over 2.5"}, "emitted_light_eV": {"HSE06": 3.07, "DD-r²SCAN": 4.07, "HISS": 3.36, "r²SCAN": 2.98}, "its_width_at_0_K_eV": {"HSE06": 0.66, "DD-r²SCAN": 0.68, "HISS": 0.68, "r²SCAN": 0.66}, "absorbed_light_that_frees_the_carrier_eV": {"HSE06": 6.22, "DD-r²SCAN": 7.63, "HISS": 6.82, "r²SCAN": 5.84}, "doubts_on_the_cross_section": "An attractive centre often captures much faster through its hydrogen-like states.", "direct_multiphonon_cross_section_at_300_K_cm²": {"HSE06": "under 1e-24", "DD-r²SCAN": "under 1e-24", "HISS": "under 1e-24", "r²SCAN": "under 1e-24"}, "in_HSE06": {"coupling_eV_per_u½Å": 0.001, "coupling_taken_at": "As_O(0)", "Sommerfeld_factor_at_300_K": 25.0}}, "hole_capture": {"reaction": "As_O(0) + h⁺ → As_O(+1)", "centre": "neutral", "energy_released_eV": {"HSE06": 2.6, "DD-r²SCAN": 4.01, "HISS": 3.22, "r²SCAN": 1.65}, "barrier_on_the_curves_eV": {"HSE06": "not found, as the level stops moving", "DD-r²SCAN": "not found, as the level stops moving", "HISS": "not found, as the level stops moving", "r²SCAN": "not found, as the level stops moving"}, "emitted_light_eV": {"HSE06": 1.61, "DD-r²SCAN": 2.95, "HISS": 2.15, "r²SCAN": 0.77}, "its_width_at_0_K_eV": {"HSE06": 0.49, "r²SCAN": 0.49}, "absorbed_light_that_frees_the_carrier_eV": {"HSE06": 4.75, "DD-r²SCAN": 6.51, "HISS": 5.62, "r²SCAN": 3.63}, "no_cross_section": "The curves give none."}, "agreement_between_methods": {"the_level_lies": {"in the gap's lower half": "HSE06, DD-r²SCAN, HISS and r²SCAN"}, "the_electron's_capture_is": {"inverted": "HSE06, DD-r²SCAN, HISS and r²SCAN"}, "the_hole's_capture_is": {"inverted": "HSE06, DD-r²SCAN, HISS and r²SCAN"}, "range_of_λ_among_the_hybrids_as_percent_of_its_mean": 12}, "atoms_in_HSE06": {"orbital_that_takes_the_carrier": "By Löwdin's projections at x = 0.43 and one k-point, which can make like atoms differ, it has 76% on As1 (mostly p) and 7% on O1 (mostly p), and 0% on the half of the atoms that is furthest from the defect.", "bonds_and_near_distances_that_change_most_Å_from_+1_to_0": ["As1–O1 2.168 → 3.002", "Si3–O1 1.719 → 1.615", "Si1–As1 2.361 → 2.261", "Si4–O1 1.703 → 1.608", "As1–Si2 2.312 → 2.248", "Si1–O2 1.589 → 1.621"], "columns": "atom | place at x = 0, in Å from the defect's middle | move to x = 1, in Å | moments at x = 0 and 1, in μB | Bader charges likewise", "nearest_atoms": ["As1 | -0.45 0.14 0.16 | 0.22 -0.02 -0.12 | 0.00 0.71 | -0.46 -1.05", "Si2 | 1.49 1.34 0.53 | 0.15 -0.12 0.07 | 0.00 0.05 | 3.13 3.08", "O1 | -2.04 1.51 -0.39 | -0.66 0.18 -0.23 | 0.00 0.01 | -1.57 -1.68", "O2 | -0.56 -1.14 -2.80 | 0.05 0.04 0.07 | 0.00 0.02 | -1.68 -1.68", "Si3 | -3.39 0.98 0.54 | -0.24 0.02 -0.03 | 0.00 0.00 | 3.34 3.35", "Si4 | -1.89 3.02 -1.15 | -0.20 0.03 -0.07 | 0.00 0.01 | 3.34 3.35", "O3 | -4.22 2.28 0.95 | -0.35 -0.14 0.20 | 0.00 0.00 | -1.67 -1.67", "O4 | -3.08 3.28 -2.19 | 0.01 0.34 -0.19 | 0.00 0.00 | -1.67 -1.67"]}, "curves_in_HSE06": {"columns": "x | Q in u½Å | the cell's energy in eV above its own minimum, of As_O(+1) | of As_O(0). Brackets mark a point that the curve leaves out, as one charge's electrons are changing their state there or before it, and a dash one that wasn't obtained.", "points": ["-0.70 | -5.07 | 2.667 | (6.957)", "-0.57 | -4.08 | 1.457 | (5.539)", "-0.41 | -2.98 | 0.638 | 4.252", "-0.30 | -2.15 | 0.285 | 3.427", "0.00 | 0.00 | 0.000 | 1.817", "0.14 | 1.03 | 0.035 | 1.279", "0.29 | 2.05 | 0.116 | 0.861", "0.43 | 3.08 | 0.212 | 0.540", "0.57 | 4.11 | 0.312 | 0.301", "0.71 | 5.14 | 0.414 | 0.134", "0.86 | 6.16 | 0.528 | 0.034", "1.00 | 7.19 | 0.665 | 0.000", "1.29 | 9.30 | 1.081 | 0.151", "1.58 | 11.33 | 1.755 | 0.633", "1.83 | 13.16 | 2.708 | 1.439", "2.08 | 14.93 | 4.034 | 2.640"]}, "host_crystal": {"primitive_cell_Å": ["4.9192 0.0000 0.0000", "-2.4596 4.2602 0.0000", "0.0000 0.0000 5.4160"], "supercell_matrix": [[-2, 1, 0], [-2, -3, 0], [2, 1, 2]], "nearest_image_Å": 13, "means_over_directions_in_r²SCAN": {"optical_permittivity": 2.4, "static_permittivity": 4.5, "mean_longitudinal_optical_phonon_meV": 124}, "masses_of_one_band_and_valley_in_HSE06": {"electron": {"density_of_states": 0.49, "harmonic_mean": 0.49}, "hole": {"density_of_states": 4.2, "harmonic_mean": 3.0}}}, "notes_on_the_results": {"notes_with_values_in_HSE06_unless_they_name_another_method": ["At the other charge's structure As_O(+1) has a lower electronic state than the one whose values are given: by 0.13 eV in DD-r²SCAN (net spin 0 μB).", "In HSE06, DD-r²SCAN, HISS and r²SCAN the level stops moving along the line before it reaches the valence band. An excited state, which an extended curve may follow, or other motions could still take it there, so this doesn't show that holes are captured slowly.", "In HSE06, DD-r²SCAN, HISS and r²SCAN an atom moves by over 0.6 Å, so one straight vibration describes the change only roughly.", "A level that involves a strongly relaxed state can depend on the cell. "]}, "run_times": ["HSE06 relaxation and search for lower electronic states in our DFT code, 2 runs (144 atoms): 18 to 22 s each on one H100.", "HSE06 relaxation and search for lower electronic states in our DFT code (144 atoms): 17 s on one H200.", "HSE06 in our DFT code: both charges' relaxations, the points of both curves, and the searches for lower electronic states (144 atoms): 148 s on one H100.", "HSE06 relaxation of the perfect supercell, and band edges in the primitive cell, in our DFT code (144 atoms): 15 s on one H200.", "HSE06 electron–phonon couplings with the band edges in our DFT code (144 atoms): 105 s on one H100.", "DD-r²SCAN in our DFT code: both charges' relaxations, the points of both curves, and the searches for lower electronic states (144 atoms): 225 s on one H100.", "DD-r²SCAN relaxation of the perfect supercell, and band edges in the primitive cell, in our DFT code (144 atoms): 14 s on one H200.", "HISS in our DFT code: both charges' relaxations, the points of both curves, and the searches for lower electronic states (144 atoms): 209 s on one H100.", "HISS relaxation of the perfect supercell, and band edges in the primitive cell, in our DFT code (144 atoms): 24 s on one H200.", "r²SCAN in our DFT code: both charges' relaxations, the points of both curves, and the searches for lower electronic states (144 atoms): 759 s on 32 vCPUs (AMD EPYC 9755).", "r²SCAN relaxation of the perfect supercell, and band edges in the primitive cell, in our DFT code (144 atoms): 10 s on 32 vCPUs (AMD EPYC)."]}